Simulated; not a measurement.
{"formula": "CaGeSi", "space_group": "R-3m", "property": "plasma frequency and Fermi velocity", "method": {"name": "r²SCAN", "program": "The DFT code and BoltzTraP2 26.3.1", "known_error": "In our tests on 28 metals, its plasma frequencies missed the measured ones by 13% in the median and were mostly too high, most of all in the magnets Fe and FeSn, at 1.7 and 2.6 times the measured."}, "notes": ["BoltzTraP2 interpolated the bands from 420 irreducible k-points. The sums over the Fermi surface are at 300 K, without spin–orbit coupling. The plasma frequency is Drude's, unscreened. All electrons are taken to have one mean free path λ, which isn't calculated. Correlations that make electrons heavier are left out."], "caution": "The crystal's structure or ground state is in some doubt; see the notes after the results.", "values": {"plasma_frequency_eV": 1.94, "rms_fermi_velocity_1e5_m_per_s": 4.33, "resistivity_times_mean_free_path_1e-16_ohm_m2": 65.5, "lowest_plasma_frequency_eV": 1.67, "highest_plasma_frequency_eV": 2.39, "resistivity_times_mean_free_path_along_best_axis_1e-16_ohm_m2": 52.6, "resistivity_times_mean_free_path_along_worst_axis_1e-16_ohm_m2": 74.7}, "structure": {"cell": {"a": 3.9, "c": 31.569}, "sites": [["Ca", "3a", 0, 0, 0], ["Ca", "3b", 0, 0, 0.5], ["Ge", "6c", 0, 0, 0.0998], ["Si", "6c", 0, 0, 0.4006]], "relaxed_in": "r²SCAN", "starting_structure": "a calculated one from the Alexandria database"}, "ground_state": {"method": "r²SCAN", "program": "dft", "energy_above_hull_meV_per_atom": 21, "magnetic_order": "none"}, "notes_on_the_results": {"notes": ["The plasma frequency is 1.67 eV in the ab plane and 2.39 along c, with a root mean square of 1.94. On their own k-mesh, these sums have 0.18 states per eV and atom at the Fermi level.", "The resistivity times λ is 74.7 × 10⁻¹⁶ Ω m² in the ab plane and 52.6 along c, with a harmonic mean of 65.5.", "The remaining notes are on the crystal's structure and ground state.", "Another structure of this formula, one from OQMD in space group R-3m too but with its atoms arranged differently, lies 11 meV per atom below the crystal."]}, "run_times": {"this_property": ["r²SCAN single point with band energies, 2 runs (6 atoms, 432 k-points): 14 s (bands at 198 k-points) and 19 s (bands at 72 k-points) on 4 vCPUs (Intel Xeon).", "r²SCAN single point with band energies, 3 runs (6 atoms, 432 k-points): from 7 s to 10 s (both of those: bands at 320 k-points) on 16 vCPUs (Intel Xeon), summing to 25 s.", "BoltzTraP2, band interpolation and Boltzmann transport, 3 runs (6 atoms, 3 bands): from 4 s (198 irreducible k-points) to 5 s (420 irreducible k-points) on 4 vCPUs (Intel Xeon), summing to 14 s.", "Together these used 9.8 vCPU-minutes."]}}